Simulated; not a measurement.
{"formula": "C8HKN4O2", "space_group": "P2_1/c", "property": "Bader charges", "method": {"name": "r²SCAN+rVV10, with Bader's analysis of the density", "program": "our DFT code", "known_error": "In our tests on over 100 crystals, our DFT code's and VASP's mean charges of an element differed by 0.01 e in the median, and by about 0.3 e at most, in perchlorates, where our DFT code's match a calculation with all the electrons."}, "notes": ["Sites are numbered by element in the order of the structure's list, and are given only where an element's atoms differ by 0.05 e or more.", "A Bader charge is not an oxidation state: in a salt it's usually smaller, and in an alloy it also counts how the atoms share the space.", "Our own script averages the atoms' charges, and gives any maximum of the density on a bond between two like atoms of a non-metal or metalloid to those atoms.", "The remaining notes are on the crystal's structure and ground state.", "The gap in r²SCAN+rVV10 is typically 20 to 30% too narrow, by our tests."], "values": {"mean_charges_e": {"K": 0.9, "C": 0.78, "O": -1.22, "N": -1.3, "H": 0.51}, "charges_of_unlike_sites_e": {"C1": 1.48, "C2": 0.95, "C3": 1.55, "C4": 0.97, "C5": 0.12, "C6": 0.91, "C7": 0.23, "C8": 0.0}, "mean_basin_volumes_Å3": {"K": 19.5, "C": 8.2, "O": 17.8, "N": 18.9, "H": 3.0}}, "structure": {"cell": {"a": 4.007, "b": 9.324, "c": 21.457, "beta": 95.96}, "sites": [["K", "4e", 0.1535, 0.1122, 0.402], ["C", "4e", 0.1754, 0.1232, 0.2211], ["C", "4e", 0.2693, 0.5164, 0.4387], ["C", "4e", 0.3194, 0.1986, 0.6552], ["C", "4e", 0.3323, 0.7319, 0.9609], ["C", "4e", 0.3456, 0.0558, 0.172], ["C", "4e", 0.3756, 0.5926, 0.6676], ["C", "4e", 0.3915, 0.6512, 0.4219], ["C", "4e", 0.4387, 0.1609, 0.1311], ["O", "4e", 0.0581, 0.0664, 0.2651], ["O", "4e", 0.3568, 0.0807, 0.6326], ["N", "4e", 0.1622, 0.2294, 0.7072], ["N", "4e", 0.17, 0.0967, 0.9494], ["N", "4e", 0.2728, 0.6422, 0.9956], ["N", "4e", 0.3928, 0.7166, 0.6639], ["H", "4e", 0.0652, 0.1511, 0.7331]], "relaxed_in": "r²SCAN+rVV10", "starting_structure": "a calculated one from the Materials Cloud three-dimensional crystals database, as copied in the data set Massive Atomic Diversity"}, "ground_state": {"method": "r²SCAN+rVV10", "program": "our DFT code", "energy_above_hull_meV_per_atom": 300, "magnetic_order": "none"}, "run_times": {"this_property": ["Our DFT code, r²SCAN+rVV10 single point with Bader charges (64 atoms, 48 k-points): 61 s on 16 vCPUs (Intel Xeon)."]}}